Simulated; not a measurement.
{"step": "Co(EtCp)2* → Co(EtCp)* + (EtCp)*", "abbreviations": {"EtCp": "ethylcyclopentadienyl, C7H9"}, "face": "CoAl(110)", "about": "Part of a network of reactions for the thermal atomic layer deposition of CoAl on itself. The slab was cut from the crystal at rev-vdW-DF2's lattice (a = 2.839 Å), and is 6.2 Å thick, with its lowest 50% of atoms held and Al and Co outermost. It's the face that NiAl and RhAl have lowest in rev-vdW-DF2, and its surface energy is 5% above that of CoAl's own lowest, (210), at the middle of the film's range of chemical potentials. In rev-vdW-DF2's tests of this slab with Cl, CO and an adatom, a finer k-mesh than the energies' moved an energy of adsorption by up to 0.02 eV (0.8%), a wider cell (where the site was the same) by 0.006 eV (0.3%), and more held layers by 0.04 eV (1.9%), where the percentages are of those energies' mean size. The clean slab has no moment in rev-vdW-DF2, but r²SCAN+rVV10 has a magnetic state that is 41 meV an atom lower, which isn't used.", "method": "Plane-wave PAW DFT in our DFT code. rev-vdW-DF2 made the structures and vibrations, from starts that learned potentials proposed, and r²SCAN+rVV10, optB88-vdW and RPBE are single points on those structures. optB88-vdW is close kin to rev-vdW-DF2, so their agreement shows little, and RPBE has no dispersion, so it binds large fragments too weakly. A star marks what is adsorbed. Each fragment is alone in its cell on a clean face, where a film that grows is crowded and rough. Energies are electronic, with no zero-point energy unless they say so. The slab is Al56Co56, with its lowest 56 atoms held, in a cell of 1.60 nm² by 25 Å, with a dipole correction. Its k-mesh is 2×2 shifted for structures and 2×2 shifted for energies, which are extrapolated from a Gaussian smearing of 0.2 eV. Each energy had a search for lower electronic states. rev-vdW-DF2's also tested for a magnet, and the other methods have spin only where it found one. Wavenumbers are with the slab held still, so by the reduced mass the stretch of a bond to one of its atoms is too low, by up to about half where that atom is much the lighter. Reactants and products are each at their lowest found, and apart, from runs that aren't among those timed here. For a metal complex that any cycle doses, a whole silane, H2, O2, O3 and N2O, that is only among the forms in which it lands from the gas. Free molecules and solids were relaxed in rev-vdW-DF2 too, in cells and meshes of their own, and each method has one cutoff for them and the slab. Atoms count as bonded within 1.22 times the sum of their covalent radii plus 0.1 Å, and hollows of different stacking aren't told apart.", "search": "The learned potential PET-MAD began 32 scans, and refined the lowest, which it also tried at 24 other places. Another learned potential climbed from 32 copies of the lowest tops. DFT tried 3 of the lowest paths, and a lower one may exist. Moves between sites and conformers are taken to be faster than the step. One calculator jumped between all these structures, which is the likely cause of any warning on its trajectory's energy.", "known_errors": ["Against 15 barriers of small molecules on Ru, Rh, Ir and NiAl, derived from measurements (three are those of functionals that match molecular beams, one of them RPBE), the mean absolute error was 0.41 eV (46% of the mean size) in rev-vdW-DF2, 0.50 (55%) in r²SCAN+rVV10, 0.35 (39%) in optB88-vdW and 0.16 (18%) in RPBE. On average rev-vdW-DF2 put the 7 from the gas 0.56 eV (77%) too low, the 5 splittings on the surface 0.29 eV (31%) too low and the 3 recombinations 0.28 eV (22%) too high. In rev-vdW-DF2, 29 differences between them of over 0.2 eV (0.87 on average) were 58% off, and 86% had the right sign. So rev-vdW-DF2 missed our pass mark (0.2 eV and 25%, with differences under 50% off and 85% right in sign). RPBE met it. Trends between faces are barely tested. No measured case had a halogen, a precursor or a large ligand, or was on Mo or a silicide.", "In all 26 whole reactions that were checked against tabulated enthalpies (of metal halides, carbonyls and RuO₄), all four methods put the way from the gaseous precursor to the film too far uphill, by a mean 1.6 to 1.9 eV a molecule (47% to 57% of the mean size). Their spread doesn't show this error, and how it's shared among the steps is unknown.", "A random 162 steps were searched again on PET-MAD alone, about three times as hard and from another seed. In rev-vdW-DF2 its top was over 0.1 eV lower (about 14% of a typical barrier) in 24, and that much higher in 11. Only 10 of the lower ones were converged saddles that lead to the products, and those were at most 0.5 eV lower.", "As a test of the program alone, VASP made r²SCAN+rVV10 single points on the same structures for 1099 steps of smaller fragments without spin. Its barriers differed from our DFT code's by a mean 0.004 eV (0.6% of their mean size), and by at most 0.03."], "outcome": "The top is a saddle that was converged on DFT's forces, with a negative curvature along its mode. DFT relaxations from its two sides gave the structures before and after it. Those could stop at 0.05 eV/Å, so either may be a shelf and no true minimum. It's the highest point of a path of several stages, not all of which DFT followed. The reactants are still whole on both sides of this saddle, so it only changes how they're bound. A further search went on from there towards the products, and its top lies 1.71 eV lower in rev-vdW-DF2.", "top_above_the_reactants_eV": {"r²SCAN+rVV10": 1.32, "optB88-vdW": 1.13, "RPBE": 1.05}, "top_above_the_free_molecule_eV": {"r²SCAN+rVV10": -0.48, "optB88-vdW": -0.53, "RPBE": 1.17, "signs": "differ, but only by RPBE's"}, "reaction_energy_eV": {"rev-vdW-DF2": -1.36, "r²SCAN+rVV10": -1.32, "optB88-vdW": -1.38, "RPBE": -1.24, "range": "0.14 eV, 11% of their mean size (0.06 eV without RPBE)", "signs": "agree"}, "rates": {"about": "By transition-state theory, at kT/h over the highest in free energy of the top and the two sides, with no tunnelling, diffusion or count of equivalent paths. Where two fragments meet, a constant is per site, and is to be multiplied by both coverages. The adsorbate's atoms vibrate harmonically on a rigid slab, with imaginary modes and those under 50 cm⁻¹ raised to that, which understates the entropy of what is loosely bound.", "°C": [200, 300, 400], "forward": {"rev-vdW-DF2_zero_point_change_to_the_top_eV": -0.09, "rev-vdW-DF2_prefactor_over_the_top_at_300_°C_per_s": "6.9e+12", "log10_rate_constant_per_s": {"rev-vdW-DF2": [1.4, 3.4, 4.9], "r²SCAN+rVV10": [-0.3, 2.0, 3.7], "optB88-vdW": [1.8, 3.7, 5.1], "RPBE": [2.5, 4.4, 5.7], "range": [2.8, 2.4, 2.0], "range_without_RPBE": [2.1, 1.7, 1.4]}}, "backward": {"rev-vdW-DF2_zero_point_change_to_the_top_eV": -0.08, "rev-vdW-DF2_prefactor_over_the_top_at_300_°C_per_s": "1.3e+12", "log10_rate_constant_per_s": {"rev-vdW-DF2": [-13.9, -9.3, -6.1], "r²SCAN+rVV10": [-15.1, -10.3, -7.0], "optB88-vdW": [-13.7, -9.2, -6.1], "RPBE": [-11.5, -7.4, -4.5], "range": [3.6, 2.9, 2.5], "range_without_RPBE": [1.4, 1.1, 0.9]}}, "from_the_gas": {"about": "Of an ideal gas that is trapped at every collision, and then either leaves or takes this step, on 15 sites a nm².", "collisions_per_site_and_s_at_10_Pa": [5200.0, 4700.0, 4300.0], "log10_chance_per_collision": {"rev-vdW-DF2": [-0.3, -1.2, -1.9], "r²SCAN+rVV10": [-1.0, -1.9, -2.5], "optB88-vdW": [-0.6, -1.5, -2.2], "RPBE": [-18.6, -16.4, -14.9], "range": [18.3, 15.2, 13.0], "range_without_RPBE": [0.7, 0.7, 0.6]}}}, "in_rev-vdW-DF2": {"apart": {"Co(EtCp)2*": "C to 1 Co; C to 1 Al and 2 Co; H to 1 Co", "Co(EtCp)*": "Co to 2 Al and 2 Co", "(EtCp)*": "C to 1 Co (×2); C to 1 Al and 1 Co"}, "along_the_path": {"before": {"eV_against_the_top_on_the_structures_mesh": -1.07, "parting_Co1–C14_Å": 2.06, "bonded": "C to 1 Co (×2); C to 1 Al and 2 Co"}, "top": {"eV_against_the_top_on_the_structures_mesh": 0.0, "parting_Co1–C14_Å": 2.04, "bonded": "C to 1 Co (×2); C to 1 Al and 1 Co"}, "after": {"eV_against_the_top_on_the_structures_mesh": -1.61, "parting_Co1–C14_Å": 2.19, "bonded": "Co to 2 Al and 2 Co; C to 1 Co (×2); C to 1 Al and 1 Co"}}, "at_the_top": {"bonds_to_the_slab_Å": {"C28–Co(s)": [1.98], "C30–Co(s)": [2.11], "C30–Al(s)": [2.42], "C32–Co(s)": [2.21]}, "own_bonds_Å": {"C2–C6": 1.53, "Co1–C9": 2.06, "C6–C9": 1.5, "Co1–C10": 2.07, "C9–C10": 1.44, "Co1–C12": 2.05, "C10–C12": 1.42, "Co1–C14": 2.04, "C12–C14": 1.44, "Co1–C16": 2.07, "C9–C16": 1.44, "C14–C16": 1.43, "C18–C22": 1.53, "C22–C25": 1.48, "Co1–C26": 2.02, "C25–C26": 1.42, "Co1–C28": 2.02, "C26–C28": 1.49, "Co1–H29": 1.61, "C28–H29": 1.2, "C28–C30": 1.49, "C25–C32": 1.43, "C30–C32": 1.46}, "bader_charge_e": -0.44, "bader_charges_e": {"Co1": 0.61, "C2": 0.03, "C6": 0.06, "C9": -0.09, "C10": -0.12, "C12": -0.12, "C14": -0.1, "C16": -0.11, "C18": 0.03, "C22": 0.03, "C25": -0.02, "C26": -0.28, "C28": -0.29, "C30": -0.3, "C32": -0.13}, "work_function_eV": {"clean": 5.01, "with_it": 4.04}, "d_band_centre_of_the_bonded_atoms_when_clean_eV": -0.72, "largest_move_of_a_slab_atom_Å": 0.24, "wavenumbers_cm-1": "30i 36 52 58 65 65 78 88 93 138 145 170 191 192 213 240 257 270 336 339 372 387 399 429 457 478 548 549 570 607 625 637 665 749 754 760 773 783 794 804 835 869 880 893 902 920 967 975 1012 1013 1029 1035 1036 1040 1051 1051 1075 1137 1191 1206 1217 1222 1245 1246 1272 1294 1330 1340 1348 1365 1366 1375 1392 1411 1414 1433 1443 1446 1447 1450 1570 2060 2589 2852 2903 2926 2935 2936 2936 2952 2995 2995 3014 3014 3098 3113 3127 3137 3147", "structure_Å": "Co1 0.00 0.00 3.24; C2 -2.46 2.69 3.97; H3 -1.72 2.89 3.19; H4 -3.34 3.32 3.75; H5 -2.04 3.01 4.93; C6 -2.86 1.22 3.99; H7 -3.65 1.06 4.76; H8 -3.32 0.94 3.03; C9 -1.75 0.25 4.29; C10 -1.67 -1.09 3.78; H11 -2.38 -1.54 3.08; C12 -0.49 -1.70 4.29; H13 -0.12 -2.69 4.04; C14 0.17 -0.73 5.13; H15 1.11 -0.88 5.65; C16 -0.62 0.46 5.16; H17 -0.38 1.37 5.70; C18 5.26 1.66 3.68; H19 5.49 2.44 2.94; H20 4.86 2.15 4.58; H21 6.21 1.17 3.94; C22 4.27 0.63 3.13; H23 4.73 0.15 2.21; H24 4.12 -0.20 3.83; C25 2.96 1.17 2.69; C26 1.82 0.35 2.44; H27 1.96 -0.73 2.26; C28 0.77 1.19 1.79; H29 -0.36 1.18 2.20; C30 1.32 2.57 1.77; H31 0.68 3.38 2.16; C32 2.70 2.50 2.22; H33 3.28 3.36 2.55; Co(s) 0.27 1.15 -0.12; Al(s) 0.22 3.68 -0.09; Co(s) 2.52 2.76 0.04"}}, "notes": ["Co(EtCp)2* is taken as it lands from the gas, with no full bond from its Co to the slab. A form with one may be much lower, and may be the one in which it lands on another face.", "Whatever has over nine atoms other than H is in a wider cell than the rest. Each energy is taken against its own cell's clean slab.", "In RPBE the reactant lies above the free molecule at this structure, so that method's rates here mean little."], "doubts": ["Some of these results are doubtful; see the notes after them."], "notes_on_the_results": {"doubts": ["Co(EtCp)* has a moment, but r²SCAN+rVV10 would make the whole slab a magnet. So that method ran without spin, and its energy includes rev-vdW-DF2's change with spin, of -0.03 eV.", "The top has a moment, but r²SCAN+rVV10 would make the whole slab a magnet. So that method ran without spin, and its energy includes rev-vdW-DF2's change with spin, of -0.06 eV."]}, "run_times": ["a search for a fragment's poses with the learned potential PET-MAD (145 atoms): 1,789 s on 16 vCPUs (AMD EPYC).", "a search for a step's saddles with the learned potential PET-MAD, 2 runs (145 atoms): 2,911 to 3,458 s each on 16 vCPUs (AMD EPYC).", "rev-vdW-DF2 search for a saddle and its ends in our DFT code, with the learned potential PET-MAD choosing the steps, 3 runs (145 atoms): 1,430 to 5,063 s each on 16 vCPUs (AMD EPYC, Intel Xeon).", "rev-vdW-DF2 relaxation of a slab in our DFT code (112 atoms): 90 s on 16 vCPUs (AMD EPYC).", "rev-vdW-DF2 single point on a slab in our DFT code, with a search for lower electronic states, 4 runs (112 to 145 atoms): 39 to 1,144 s each on 16 vCPUs (AMD EPYC, Intel Xeon).", "r²SCAN+rVV10 single point on a slab in our DFT code, with a search for lower electronic states, 2 runs (112 to 145 atoms): 229 to 544 s each on 16 vCPUs (AMD EPYC, Intel Xeon).", "optB88-vdW single point on a slab in our DFT code, with a search for lower electronic states, 2 runs (112 to 145 atoms): 59 to 3,179 s each on 16 vCPUs (AMD EPYC, Intel Xeon).", "RPBE single point on a slab in our DFT code, with a search for lower electronic states, 2 runs (112 to 145 atoms): 37 to 1,706 s each on 16 vCPUs (AMD EPYC).", "searches for saddles and their ends with a learned potential, and not DFT (145 atoms): 38 s on one shared H100.", "rev-vdW-DF2 force constants of an adsorbate by finite differences in our DFT code, 6 runs (145 atoms): 1,468 to 5,530 s each on 16 vCPUs (AMD EPYC, Intel Xeon)."]}